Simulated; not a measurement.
{"formula": "La2PdO4", "space_group": "Cmce", "property": "electric field gradients and quadrupole couplings", "method": {"name": "r²SCAN", "program": "dft", "known_error": "In our tests on 74 crystals, 83 quadrupole couplings of various elements lay typically 10% from the measured ones, and within 25% four times in five, though small ones can be far off."}, "notes": ["The gradients are for atoms at rest. Vzz is the tensor's principal value of largest size. A coupling is the size of eQVzz/h, for the isotope's tabulated quadrupole moment Q (Stone, IAEA, INDC(NDS)-0833, 2021). A site's number counts its element's sites in the structure's order."], "caution": "The crystal's structure or ground state is in some doubt; see the notes after the results.", "values": {"sites": {"La": {"Vzz_1e21_V_per_m2": 9.16, "asymmetry": 0.24, "Vzz_axis": "at 32° to its shortest bond (to O)", "isotope": "139La", "quadrupole_coupling_size_MHz": 45.6, "highest_NQR_line_MHz": 9.72}, "Pd": {"Vzz_1e21_V_per_m2": null}, "O1": {"Vzz_1e21_V_per_m2": 0.8, "asymmetry": 0.05, "isotope": "17O", "quadrupole_coupling_size_MHz": 0.494, "highest_NQR_line_MHz": 0.148}, "O2": {"Vzz_1e21_V_per_m2": 14.2, "asymmetry": 0.2, "isotope": "17O", "quadrupole_coupling_size_MHz": 8.79, "highest_NQR_line_MHz": 2.62}}}, "structure": {"cell": {"a": 12.873, "b": 5.731, "c": 5.729}, "sites": [["La", "8d", 0.3472, 0, 0], ["Pd", "4a", 0, 0, 0], ["O", "8e", 0.25, 0.2426, 0.25], ["O", "8f", 0, 0.2038, 0.7038]], "relaxed_in": "r²SCAN", "starting_structure": "a calculated one from the Alexandria database"}, "ground_state": {"method": "r²SCAN", "program": "dft", "energy_above_hull_meV_per_atom": 24, "magnetic_order": "none"}, "notes_on_the_results": {"notes": ["In 10²¹ V/m², Vzz comes out as −15.3 (asymmetry 0.01) at Pd. That isn't given as a value, since it's what is left of large parts that cancel, on which our codes have disagreed.", "The remaining notes are on the crystal's structure and ground state.", "In r²SCAN, a gap as narrow as this crystal's is often half the real one, or less."]}, "run_times": {"this_property": ["r²SCAN single point with electric field gradients (14 atoms, 200 k-points): 9 s on 4 vCPUs (AMD EPYC)."]}}